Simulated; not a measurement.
{"material": "amorphous Ge₄₇Te₃₆Se₁₇", "nominal_atomic_percent": {"Ge": 47.0, "Se": 17.0, "Te": 36.0}, "how_its_cells_were_made": "A learned potential (a NEP) cooled 6 melts of about 100 atoms (starting temperature 1200 K) at 0.7 to 2.1 K/ps, under 0.3 GPa, and another, PET-MAD, annealed them. VASP, in r²SCAN+rVV10 without spin, then relaxed each glass's atoms and volume at 0 K. The melts were cooled under a load, which was chosen to bring six trial glasses near their measured densities. So fast a quench leaves more disorder than a real glass has, and the composition may really crystallise or unmix.", "cell": "Number 1 of 6. One cell's values scatter about the glass's.", "atoms_in_the_cell": {"Ge": 47, "Se": 17, "Te": 36}, "structure": {"method": "A learned potential's quench, last relaxed in r²SCAN+rVV10 by our DFT code.", "cubic_cell_side_angstrom": 14.381, "positions_angstrom": {"Ge": [[2.74, 2.12, 10.22], [9.7, 1.79, 1.49], [1.5, 5.73, 2.86], [13.15, 13.63, 5.83], [12.46, 6.28, 6.58], [8.18, 11.59, 11.25], [2.76, 0.42, 4.79], [12.23, 9.54, 11.28], [10.26, 4.24, 9.6], [9.84, 1.79, 10.04], [2.82, 12.43, 11.85], [5.99, 1.17, 0.49], [11.78, 5.27, 11.3], [2.04, 9.95, 14.27], [6.85, 3.45, 9.07], [3.01, 3.46, 2.09], [11.89, 1.45, 11.9], [8.59, 5.18, 6.25], [6.37, 10.22, 8.25], [10.52, 9.08, 0.11], [0.06, 2.68, 4.96], [5.62, 12.61, 5.6], [3.7, 2.07, 6.57], [11.07, 6.01, 2.66], [9.87, 10.71, 8.44], [12.68, 10.0, 3.75], [9.84, 1.83, 5.53], [13.9, 10.09, 0.34], [0.19, 8.11, 3.34], [3.93, 8.77, 5.77], [0.98, 9.32, 9.56], [4.36, 9.01, 13.35], [0.6, 6.42, 6.66], [7.94, 8.32, 3.68], [13.71, 2.81, 0.35], [6.89, 4.93, 2.41], [5.99, 0.84, 2.91], [0.8, 2.55, 11.81], [8.32, 12.25, 0.78], [13.61, 6.51, 10.18], [8.16, 11.88, 5.36], [4.28, 7.72, 3.08], [11.26, 13.01, 2.5], [3.42, 8.75, 10.12], [2.9, 13.44, 8.32], [6.47, 8.22, 0.37], [10.08, 0.6, 7.85]], "Se": [[0.93, 4.27, 13.44], [8.38, 10.38, 13.52], [3.9, 7.17, 11.87], [7.74, 2.75, 0.35], [1.66, 1.33, 8.21], [4.43, 13.4, 3.53], [7.43, 2.98, 6.77], [7.51, 1.75, 10.57], [5.99, 9.52, 2.47], [1.1, 5.67, 8.9], [8.16, 9.43, 9.87], [5.2, 0.11, 7.15], [2.52, 12.34, 14.19], [13.35, 2.81, 10.32], [3.93, 11.16, 6.52], [7.7, 9.61, 6.19], [12.17, 10.94, 13.35]], "Te": [[5.03, 3.05, 3.88], [9.44, 3.98, 3.89], [10.47, 7.49, 12.03], [0.81, 11.91, 10.28], [11.54, 3.9, 7.27], [12.01, 11.31, 5.99], [14.36, 0.47, 13.1], [4.98, 7.82, 8.19], [2.4, 5.09, 5.35], [12.23, 1.12, 4.19], [10.43, 13.88, 0.04], [13.81, 12.07, 2.22], [10.97, 7.58, 4.89], [4.8, 6.04, 0.84], [1.31, 1.37, 2.83], [3.78, 2.28, 14.17], [13.08, 7.61, 1.05], [1.28, 12.79, 5.8], [1.24, 8.93, 6.29], [4.83, 10.77, 11.23], [4.32, 4.12, 9.54], [10.77, 12.03, 10.64], [0.32, 8.09, 11.93], [13.52, 4.43, 3.13], [8.11, 5.7, 9.55], [12.6, 0.05, 8.2], [8.79, 6.84, 1.22], [6.43, 6.35, 4.83], [11.39, 3.77, 13.49], [8.28, 12.95, 7.92], [10.25, 10.46, 2.61], [6.36, 13.32, 13.71], [12.12, 7.96, 8.55], [4.26, 0.09, 10.93], [8.47, 0.19, 3.54], [2.24, 9.75, 2.58]]}}, "density": {"method": "The volume that VASP's r²SCAN+rVV10 gave after the learned potential's quench.", "known_error": "It was about 4% under the measured density in 32 chalcogenide glasses and films.", "g_per_cm3": 5.22}, "thermal_conductivity": {"method": "Calculated by the harmonic theory of Allen and Feldman, in r²SCAN+rVV10 without spin, by our plane-wave PAW DFT code. That relaxed the cell's atoms again at its volume, to 0.003 eV/Å, and found its force constants by perturbation theory, at 300 eV and Γ. They were interpolated to 4×4×4 wavevectors. The long-ranged forces of the Born charges are left out in this cell, where the filled and empty levels at that k-point, which may be a defect's, lie within 0.5 eV, and the levels there are smeared by 0.05 eV. A mode's diffusivity sums its couplings to the others by the heat flux, and we gave that sum's delta function a Gaussian's standard deviation of 0.35 meV, which is four spacings of the lower half of the modes. The modes have Bose–Einstein statistics, and the structure is frozen at every temperature. Anharmonicity, the long free paths of sound waves, any electrons' heat and a film's interfaces are left out.", "known_error": "It usually reads low, and it failed its check on changes. For about 35 chalcogenide glasses and films at room temperature, it gave a median of about 0.75 of the measured value, and 0.6 to 1.15 for eight in ten. Most bulk selenides read about 0.7, as did Ge₂Sb₂Te₅, the best-measured film, while one laboratory's films and two Te-rich glasses mostly read high. It followed the changes among bulk Ge–Ga–Se glasses, but among like tellurides it did worse than assuming none. Other temperatures are unchecked, and many such glasses soften or crystallise below 600 K.", "at_300_k_w_per_m_k": 0.169, "along_x_y_and_z_at_300_k_w_per_m_k": [0.191, 0.154, 0.161], "by_temperature_w_per_m_k": {"100 K": 0.154, "150 K": 0.163, "200 K": 0.166, "250 K": 0.168, "300 K": 0.169, "400 K": 0.169, "500 K": 0.17, "600 K": 0.17}}, "notes_on_the_results": {"remarks": ["1 of the 6 melts showed Bragg peaks at first, and ended amorphous only when cooled again, faster."]}, "run_times": ["r²SCAN+rVV10 relaxation, perturbation theory and Allen–Feldman sums in our DFT code (100 atoms): 955 s on 16 vCPUs (AMD EPYC)."]}